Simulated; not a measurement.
{"formula": "ScCoRuAl", "space_group": "F-43m", "property": "Mössbauer parameters", "of": {"nucleus": "99Ru"}, "method": {"name": "r²SCAN", "program": "dft", "known_error": "In our tests its isomer shifts missed 11 measured ones by 0.06 mm/s on average, of a range of 1.9."}, "notes": ["The parameters are for atoms at rest. Velocities are for the γ ray of 89.4 keV. The coupling is eQVzz, for the excited level's tabulated quadrupole moment Q of +231 mb (Stone, IAEA, INDC(NDS)-0833, 2021).", "The hyperfine field rests on the calculated magnetic order, leaves out its orbital and dipolar parts, which can be as large, and isn't given as a value. In our tests on two oxides, with parallel spins, it was 0.9 and 2.9 times the measured one.", "The isomer shift is against Ru metal, from the density at the nucleus by a straight line that is fitted to the measured shifts of 11 sites. Four of those are complex ions, which we calculated in salts of our own choice. We haven't compared this nucleus's calculated couplings with measured ones.", "The gradients are those of the magnetic state, whose order, uneven filling of the orbitals or slight distortion can give a site a gradient or an asymmetry that the structure's symmetry forbids.", "The remaining notes are on the crystal's structure and ground state.", "r²SCAN puts the magnetic metals Cr, Fe and Co too low in energy beside many of their compounds, so one that has been made can seem unstable, most of all where that element is among its competing phases.", "r²SCAN can give a metal moments that are too large, or that the real one lacks, and can choose the wrong order."], "structure": {"cell": {"a": 6.097}, "sites": [["Sc", "4a", 0, 0, 0], ["Co", "4c", 0.25, 0.25, 0.25], ["Ru", "4d", 0.75, 0.75, 0.75], ["Al", "4b", 0.5, 0.5, 0.5]], "relaxed_in": "r²SCAN", "starting_structure": "a calculated one from the Open Quantum Materials Database"}, "values": {"sites": {"Ru": {"isomer_shift_mm_per_s": -0.23, "quadrupole_coupling_mm_per_s": -0.04, "Vzz_1e21_V_per_m2": -0.53, "asymmetry": 0, "Vzz_axis": "along ⟨111⟩ (along its bonds to Al and Sc)", "contact_hyperfine_field_T": null}}}, "ground_state": {"method": "r²SCAN", "program": "dft", "energy_above_hull_meV_per_atom": 54, "magnetic_order": "antiferromagnetic"}, "notes_on_the_results": {"notes": ["At Ru the calculation gives a contact hyperfine field of size 0.5 T.", "By Löwdin's projections, Ru's d orbitals hold 7.67 electrons, and dxy + dx²−y² − (dxz + dyz)/2 − dz² is 0.00, with z along the axis of Vzz. These counts move charge from anions to cations, so they compare only between sites with like neighbours, and to about 0.03 electron. A positive imbalance makes Vzz more positive, but uneven p orbitals, which aren't counted, often outweigh it.", "The structure's symmetry would allow no gradient at Ru, but the magnetic order, or a distortion too slight to be shown, breaks that symmetry."]}, "run_times": {"this_property": ["r²SCAN single point with electric field gradients, 6 runs (8 atoms, spin-polarised): from 35 s (1,728 k-points) to 78 s (4,000 k-points) on 16 vCPUs (AMD EPYC), summing to 5.7 min.", "r²SCAN single point, 2 runs (8 atoms, 2,048 k-points, spin-polarised): 41 to 80 s each on 16 vCPUs (AMD EPYC).", "Together these used 2.1 vCPU-hours."]}}